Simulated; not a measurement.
{"formula": "CuGaAl6", "space_group": "P4/mmm", "property": "optical response and colour of a metal", "method": {"name": "r²SCAN", "program": "dft", "known_error": "In our tests on 21 metals, its reflectance near 633 nm missed the measured one by 4 percentage points in the median, but by 19 to 28 in copper, TiN and AuAl₂, and in an earlier test by 38 in VN."}, "notes": ["The spectrum is that of independent particles, without local fields or spin–orbit coupling. The free electrons' damping isn't calculated, but taken as 0.1 eV. The transitions between bands are smeared by 0.1 eV, and their lifetimes, which would smooth peaks and dips, are left out.", "A reflectance is a flat surface's at normal incidence, and the colour is that of its mirror reflection in daylight. They and ε are means over polarisations. The film is free-standing and has that mean ε, and the sunlight is AM1.5G. The sphere is far smaller than the wavelength, and a value for a range is a mean over photon energy. The dip is the lowest clear local minimum from 390 to 750 nm, and its place is only rough.", "The lowest plasmon is taken as the first energy at which ε₁ rises through zero with an ε₂ under 2, or under 5 if that zero is sharp. The strongest peak of energy loss can lie far higher. Over 8 eV ε₁ often grazes zero, so the plasmon can be many eV wide, and another zero could have counted. Its energy hasn't been tested against measurement."], "structure": {"cell": {"a": 3.953, "c": 7.862}, "sites": [["Cu", "1a", 0, 0, 0], ["Ga", "1b", 0, 0, 0.5], ["Al", "1c", 0.5, 0.5, 0], ["Al", "1d", 0.5, 0.5, 0.5], ["Al", "4i", 0, 0.5, 0.2384]], "relaxed_in": "r²SCAN", "starting_structure": "a calculated one from the Alexandria database"}, "values": {"unscreened_plasma_energy_of_free_electrons_eV": 10.26, "least_unscreened_plasma_energy_over_polarisations_eV": 9.92, "polarisation_of_plasmon_and_onset": "none, as they are those of the mean ε", "lowest_plasmon_eV": 15.53, "interband_onset_eV": null, "reflectance_percent": {"450 nm": 85, "550 nm": 84, "633 nm": 82, "650 nm": 81}, "permittivity_at_633_nm": {"ε1": -37, "ε2": 34}, "dip_in_reflectance": {"wavelength_nm": 700, "reflectance_percent": 80}, "interband_ε2": {"0.5 eV": 180, "0.75 eV": 97, "1 eV": 53, "1.25 eV": 28, "1.5 eV": 20, "2 eV": 32, "3 eV": 10, "5 eV": 2.8}, "plasmonic_quality_−ε1/ε2_at_633_nm": 1.1, "colour_CIELAB": {"L*": 93, "a*": 0, "b*": -1, "C*": 1}, "sunlight_absorbed_by_an_opaque_piece_percent": 12, "daylight_through_a_10_nm_film_percent": 9, "width_of_hyperbolic_range_eV": 0.0, "absorption_of_a_small_sphere_in_water_um2_per_um3": {"400 to 700 nm": 4.4, "700 to 1350 nm": 1.1}, "mean_interband_ε2_from_800_to_2500_nm": 66}, "ground_state": {"method": "r²SCAN", "program": "dft", "energy_above_hull_meV_per_atom": 86, "magnetic_order": "none"}, "notes_on_the_results": {"notes": ["The free electrons' plasma energy is 10.26 eV (10.4 across c and 9.9 along c). With the transitions between bands, the lowest plasmon lies at 15.53 eV, where the mean ε₁ rises through zero and ε₂, with the free electrons' part, is 0.14.", "Up to 8 eV, the mean ε₂ of the transitions between bands has a local peak of 35 at 1.9 eV. It is already over 1 at 0.3 eV, the lowest energy that is looked at, so no onset is given. A clear window, in which it stays under 1 just above the plasmon, is looked for only where the plasmon lies under 5 eV.", "The absorption of a small sphere of it in water has no strong, clear peak between 0.5 and 5 eV, but rises to 43 μm² per μm³ by 5 eV. The sphere's plasmon needs ε₁ near −3.5 and a small ε₂."]}, "run_times": {"this_property": ["r²SCAN single point with independent-particle optics (8 atoms, 486 k-points, 68 bands, k·p interpolation between the k-points): 52 s on 4 vCPUs (AMD EPYC)."]}}